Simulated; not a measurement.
{"formula": "MgRh2Ga5", "space_group": "Immm", "property": "plasma frequency and Fermi velocity", "method": {"name": "r²SCAN", "program": "The DFT code and BoltzTraP2 26.3.1", "known_error": "In our tests on 28 metals, its plasma frequencies missed the measured ones by 13% in the median and were mostly too high, most of all in the magnets Fe and FeSn, at 1.7 and 2.6 times the measured."}, "notes": ["BoltzTraP2 interpolated the bands from 662 irreducible k-points. The sums over the Fermi surface are at 300 K, without spin–orbit coupling. The plasma frequency is Drude's, unscreened. All electrons are taken to have one mean free path λ, which isn't calculated. Correlations that make electrons heavier are left out."], "structure": {"cell": {"a": 3.192, "b": 8.192, "c": 9.71}, "sites": [["Mg", "2a", 0, 0, 0], ["Rh", "4j", 0.5, 0, 0.2447], ["Ga", "2d", 0.5, 0, 0.5], ["Ga", "8l", 0, 0.2136, 0.3583]], "relaxed_in": "r²SCAN", "starting_structure": "a calculated one from the Alexandria database"}, "values": {"plasma_frequency_eV": 4.38, "rms_fermi_velocity_1e5_m_per_s": 5.99, "resistivity_times_mean_free_path_1e-16_ohm_m2": 17.8, "lowest_plasma_frequency_eV": 4.01, "highest_plasma_frequency_eV": 4.98, "resistivity_times_mean_free_path_along_best_axis_1e-16_ohm_m2": 15.8, "resistivity_times_mean_free_path_along_worst_axis_1e-16_ohm_m2": 19.5}, "ground_state": {"method": "r²SCAN", "program": "dft", "energy_above_hull_meV_per_atom": 97, "magnetic_order": "none"}, "notes_on_the_results": {"notes": ["The plasma frequency is 4.98 eV along c, 4.06 along a and 4.01 along b, with a root mean square of 4.38. On their own k-mesh, these sums have 0.32 states per eV and atom at the Fermi level.", "The resistivity times λ is 15.8 × 10⁻¹⁶ Ω m² along c, 18.4 along b and 19.5 along a, with a harmonic mean of 17.8."]}, "run_times": {"this_property": ["r²SCAN single point with band energies (8 atoms, 375 k-points, bands at 102 k-points): 17 s on 4 vCPUs (Intel Xeon).", "r²SCAN single point with band energies, 4 runs (8 atoms, 375 k-points): from 7 s (bands at 320 k-points) to 17 s (bands at 662 k-points) on 16 vCPUs (Intel Xeon), summing to 47 s.", "BoltzTraP2, band interpolation and Boltzmann transport, 3 runs (8 atoms, 5 bands): from 7 s (102 irreducible k-points) to 9 s (662 irreducible k-points) on 4 vCPUs (AMD EPYC), summing to 23 s.", "Together these used 15 vCPU-minutes."]}}